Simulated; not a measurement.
{"formula": "Fe2PdP", "space_group": "Cmcm", "property": "altermagnetism and spin splitting", "method": {"name": "r²SCAN", "program": "dft", "known_error": "Its classing of a given order agreed with a second analysis for all 137 antiferromagnets in our tests, so it is as sure as the calculated order and structure."}, "notes": ["The remaining notes are on the crystal's structure and ground state.", "r²SCAN puts the magnetic metals Cr, Fe and Co too low in energy beside many of their compounds, so one that has been made can seem unstable, most of all where that element is among its competing phases.", "r²SCAN can give a metal moments that are too large, or that the real one lacks, and can choose the wrong order."], "caution": "The crystal's structure or ground state is in some doubt; see the notes after the results.", "structure": {"cell": {"a": 3.639, "b": 8.548, "c": 6.534}, "sites": [["Fe", "8f", 0, 0.1393, 0.06], ["Pd", "4c", 0, 0.4409, 0.25], ["P", "4c", 0, 0.7274, 0.25]], "relaxed_in": "r²SCAN", "starting_structure": "a guess, made by putting other elements into another crystal's structure, and relaxing or resizing it with learned potentials"}, "values": {"is_altermagnet": false, "largest_spin_moment_within_a_sphere_μB": 2.58, "best_other_order_less_best_altermagnet_meV_per_magnetic_atom": -23}, "ground_state": {"method": "r²SCAN", "program": "dft", "energy_above_hull_meV_per_atom": 91, "magnetic_order": "antiferromagnetic"}, "notes_on_the_results": {"notes": ["In the calculated order, spins are parallel out to 2.51 Å, and opposed in half of the Fe–Fe pairs at 2.74 Å and in all at 3.64 Å. The real crystal's pattern can be another.", "It isn't an altermagnet, since a translation takes one spin's atoms to the other's, which makes the two spins' bands the same at every k-point. Of the orders that were searched, the best altermagnet lies 23 meV per Fe higher.", "The remaining notes are on the crystal's structure and ground state.", "In its magnetic order, a distortion strains the crystal by up to 0.8% and shifts atoms by up to 0.05 Å, which is averaged out in the structure that is given."]}}